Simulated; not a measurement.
{"formula": "Cu3Mo2O9", "space_group": "Pnma", "property": "electronic permittivity and Born charges", "method": {"name": "HSE06 perturbation theory, with the ions held, on the structure from r²SCAN, in its magnetic order and averaged over that order's domains", "program": "dft", "known_error": "In our tests of HSE06 on 15 magnetic insulators, beside four in which it gave no value or didn't finish, the electronic permittivity was typically 6% from the measured one, and no crystal's mean error was much over 10%, except in two compounds of Eu, whose values were 20 and 51% too high."}, "notes": ["The indices and the reflectance, at normal incidence, hold well below the gap and above the vibrations, and the polarisability is by Clausius and Mossotti's relation. A single permittivity is a mean over directions, and the single index and the reflectance follow from the mean electronic permittivity. The principal indices are listed lowest first, and the birefringence is their spread.", "Tensors have x along a and y in the plane of a and b, and a Born tensor is that of the atom at its site's listed position, with a row for each direction of the field. An element's sites are numbered in the structure's order.", "The structure's stability wasn't tested in HSE06.", "The remaining notes are on the crystal's structure and ground state.", "A real form can lie above another if it is made at high pressure or temperature. DFT can also misrank two forms, as r²SCAN puts rutile above anatase, and hcp Co above bcc.", "r²SCAN can choose the wrong magnetic order, or give one to a crystal that really has none."], "caution": "Some of these results are doubtful; see the notes after them.", "values": {"electronic_permittivity": 3.79, "refractive_index": 1.95, "principal_refractive_indices": [1.895, 1.935, 2.01], "birefringence": 0.115, "reflectance_below_the_gap": 0.103, "electronic_polarisability_Å3_per_formula_unit": 22.3, "electronic_permittivity_tensor": [[3.59, 0, 0], [0, 4.04, 0], [0, 0, 3.74]], "born_charges_e": [{"site": "Cu1", "mean": 2.3, "tensor": [[2.51, 0.65, 0.53], [-0.1, 2.36, -0.29], [0.13, 0.02, 2.03]]}, {"site": "Cu2", "mean": 2.41, "tensor": [[1.63, 0, -0.17], [0, 2.82, 0], [0.16, 0, 2.76]]}, {"site": "Cu3", "mean": 2.61, "tensor": [[2.57, 0, -0.17], [0, 2.92, 0], [-0.27, 0, 2.35]]}, {"site": "Mo1", "mean": 4.32, "tensor": [[3.87, 0, -0.26], [0, 4.58, 0], [-0.35, 0, 4.51]]}, {"site": "Mo2", "mean": 4.2, "tensor": [[4.16, 0, 0.36], [0, 4.48, 0], [-0.11, 0, 3.94]]}, {"site": "O1", "mean": -1.67, "tensor": [[-3.13, 0, -1.08], [0, -0.72, 0], [-0.7, 0, -1.15]]}, {"site": "O2", "mean": -1.95, "tensor": [[-1.81, 0, -0.07], [0, -2.23, 0], [0.22, 0, -1.82]]}, {"site": "O3", "mean": -1.74, "tensor": [[-0.69, 0, 0.68], [0, -0.69, 0], [0.41, 0, -3.84]]}, {"site": "O4", "mean": -1.36, "tensor": [[-0.59, 0, -0.09], [0, -0.57, 0], [0.11, 0, -2.92]]}, {"site": "O5", "mean": -1.58, "tensor": [[-3.1, 0, -0.3], [0, -0.7, 0], [-0.54, 0, -0.94]]}, {"site": "O6", "mean": -1.91, "tensor": [[-1.44, -0.81, -0.55], [-1.2, -3.03, -0.73], [-0.53, -0.53, -1.25]]}, {"site": "O7", "mean": -1.86, "tensor": [[-1.27, 0.53, -0.4], [0.94, -3.1, 0.9], [-0.52, 0.81, -1.22]]}]}, "structure": {"cell": {"a": 7.777, "b": 6.835, "c": 14.597}, "sites": [["Cu", "4a", 0, 0, 0], ["Cu", "4c", 0.1561, 0.25, 0.1344], ["Cu", "4c", 0.3023, 0.25, 0.9327], ["Mo", "4c", 0.138, 0.25, 0.3813], ["Mo", "4c", 0.2493, 0.25, 0.6582], ["O", "4c", 0.0435, 0.25, 0.6069], ["O", "4c", 0.0932, 0.25, 0.0066], ["O", "4c", 0.1761, 0.25, 0.2624], ["O", "4c", 0.2232, 0.25, 0.7748], ["O", "4c", 0.4185, 0.25, 0.0976], ["O", "8d", 0.1279, 0.5373, 0.1231], ["O", "8d", 0.2312, 0.0358, 0.4309]], "relaxed_in": "r²SCAN", "starting_structure": "a measured one from the Crystallography Open Database"}, "ground_state": {"method": "r²SCAN", "program": "dft", "energy_above_hull_meV_per_atom": 10, "magnetic_order": "antiferromagnetic"}, "notes_on_the_results": {"notes": ["Where the gap without exact exchange is narrow or closed, as it is here, HSE06's electronic permittivity can be far off.", "The remaining notes are on the crystal's structure and ground state.", "Another structure of this formula, one from the Materials Project in space group P-1, lies 7 meV per atom below the crystal.", "In its magnetic order, a distortion shifts atoms by up to 0.01 Å, which is averaged out in the structure that is given.", "Without a U, the gap in r²SCAN of a compound with moments on an open d shell can be several times too narrow."]}, "run_times": {"this_property": ["HSE06 single point (56 atoms, 12 k-points, spin-polarised): 5.0 min on 16 vCPUs (AMD EPYC).", "HSE06 DFPT permittivity and Born charges with their ground state (56 atoms, 12 k-points, further k-points of its own for the field's response, spin-polarised): 43 min on 32 vCPUs (AMD EPYC).", "Together these used 24 vCPU-hours."]}}